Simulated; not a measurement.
{"material": "Na(110) on Ta₂C(01−12) (anti-CdI₂ structure)", "family": "metal films on conducting carbides and nitrides", "design": {"metal": "Na(110)", "substrate": "Ta2C(01-12)"}, "interface": "Na(110) on Ta₂C(01−12) (anti-CdI₂ structure)", "metal_structure": "bcc", "model": "A clean film on a clean face, at 0 K. It is strained to a common cell with at least six of its atoms to a layer, and never to a smaller one or a multiple of that, even where the two lattices match, so it usually meets the face at many different sites. The work of adhesion is the work to part them, or twice the metal's surface energy if that is less. The contact angle follows from it by the Young–Dupré equation.", "method": "r²SCAN+rVV10 with PAW at 450 eV, in the DFT code. The learned potential PET-MAD searched for the face's reconstruction and the film's placing, and DFT relaxed the lowest that it found, with the ceramic's lower half held and the film's outer layers rigid. There is no dipole correction. Each material's crystal and surface energy, and an insulator's band edges, were calculated once beforehand, and aren't among this design's timed runs.", "check_against_measurements": {"summary": "The work of adhesion was compared with published wetting, mostly read at second hand (Samsonov 1980, Xiao 1996, Nicholas 1998, Frage 2002, and others). Nearly all is of liquid drops, whose works were divided by 0.78, the median ratio of the liquids' measured tensions to the calculated surface energies. Only six pairs on these crystals were scored, too few for a verdict. Changes between Ag, Cu, Co and Ni on TiN were 0.89 J/m² off, against 1.68 for predicting none. The one change of substrate was 2.7 J/m² off, against a single doubtful angle for Co on ZrN, so the least change is supported only for a change of metal. On TiN and TiC, Ag, Cu, Co and Sn came out 0.5 to 1.2 J/m² too high. Pairs that reacted in the laboratory or were disputed were left out, though some are allowed here, such as Co on TiC. The angle was not scored, and the height is unchecked. Those six are all on the rock salt structure. Two that were found later, Cu on Mo₂C and Ag on Ti₂SnC, were missed by 0.1 and 0.2 J/m². The second was calculated to wet fully, so its value is just twice silver's surface energy. The other structures are unchecked, as are films of Sb, Bi and compounds.", "properties": {"work of adhesion": {"bar": "missed, with an error in a change of 1.30 J/m² where at most 0.45 was allowed, on 4 independent changes where 8 were needed", "least_change_taken_as_resolved": "1.5 J/m²"}}}, "caution": "Some of these results are doubtful; see the notes after them.", "work_of_adhesion_J_per_m2": 0.53, "work_to_part_J_per_m2": 1.21, "work_to_part_before_sides_relax_J_per_m2": 1.33, "work_to_part_by_PET_MAD_J_per_m2": 1.17, "given_back_as_sides_relax_J_per_m2": {"film": 0.11, "ceramic": 0.01}, "contact_angle_degrees": 0, "metal_surface_energy_J_per_m2": 0.26, "ceramic_surface_energy_mean_of_both_faces_J_per_m2": 3.46, "first_layer_above_highest_ceramic_atom_angstrom": 2.24, "first_layer_to_nearest_ceramic_atom": {"Na–Ta": {"least_angstrom": 3.24, "mean_angstrom": 3.33, "film_atoms": 7, "film_atoms_near_the_least": 7, "near_means_within_angstrom": 0.35}, "Na–C": {"least_angstrom": 2.58, "mean_angstrom": 3.37, "film_atoms": 7, "film_atoms_near_the_least": 3, "near_means_within_angstrom": 0.35}}, "in_the_top_angstrom_of_a_cell_of_the_bare_face": "2 Ta and 1 C", "area_angstrom2": 90.5, "film_principal_strains": [0.0425, -0.0097], "angle_as_laid_between_film_shortest_in_plane_bond_and_face_shortest_repeat_degrees": 33.9, "k_mesh": [4, 2, 1], "crystals": ["Ta₂C is indexed in P-3m1, with a = 3.103 Å, c = 4.933 Å, as DFT relaxed it. It started from the Crystallography Open Database's entry 8101059, which PET-MAD relaxed first."], "structure_relaxed_by_PET_MAD": {"cell_angstrom": [[-6.206, 0.0, 0.0], [-3.103, -14.59, 0.0], [0.0, 0.0, 29.997]], "elements": ["Ta", "Ta", "Ta", "Ta", "C", "C", "C", "C", "Ta", "Ta", "Ta", "Ta", "Ta", "Ta", "Ta", "Ta", "C", "C", "C", "C", "Ta", "Ta", "Ta", "Ta", "Ta", "Ta", "Ta", "Ta", "C", "C", "C", "C", "Ta", "Ta", "Ta", "Ta", "Ta", "Ta", "Ta", "Ta", "C", "C", "C", "C", "Ta", "Ta", "Ta", "Ta", "Ta", "Ta", "Ta", "Ta", "C", "C", "C", "C", "Ta", "Ta", "Ta", "Ta", "Na", "Na", "Na", "Na", "Na", "Na", "Na", "Na", "Na", "Na", "Na", "Na", "Na", "Na", "Na", "Na", "Na", "Na", "Na", "Na", "Na", "Na", "Na", "Na", "Na", "Na", "Na", "Na"], "positions_angstrom": [[-4.653, -1.872, 5.5], [-1.55, -1.872, 5.5], [-4.653, -9.167, 5.5], [-7.756, -9.167, 5.5], [-6.204, -3.366, 5.597], [-3.102, -3.366, 5.597], [-6.204, -10.661, 5.597], [-3.102, -10.661, 5.597], [-4.653, -4.801, 6.101], [-1.55, -4.801, 6.101], [-4.653, -12.096, 6.101], [-7.756, -12.096, 6.101], [-6.205, -7.133, 7.158], [-3.102, -7.133, 7.158], [-6.205, -14.427, 7.158], [-3.102, -14.427, 7.158], [-4.653, -1.349, 7.527], [-1.551, -1.349, 7.527], [-4.653, -8.644, 7.527], [-7.756, -8.644, 7.527], [-6.205, -2.846, 7.847], [-3.102, -2.846, 7.847], [-6.205, -10.141, 7.847], [-3.102, -10.141, 7.847], [-4.654, -5.164, 8.99], [-1.551, -5.164, 8.99], [-4.654, -12.458, 8.99], [-7.757, -12.458, 8.99], [-6.206, -6.671, 9.308], [-3.103, -6.671, 9.308], [-6.206, -13.966, 9.308], [-3.103, -13.966, 9.308], [-4.654, -0.868, 9.648], [-1.551, -0.868, 9.648], [-4.653, -8.161, 9.648], [-7.758, -8.161, 9.648], [-6.206, -3.206, 10.775], [-3.103, -3.206, 10.782], [-6.206, -10.5, 10.781], [-3.103, -10.504, 10.782], [-4.654, -4.693, 11.116], [-1.55, -4.693, 11.115], [-4.654, -11.989, 11.121], [-7.756, -11.989, 11.121], [-6.206, -6.2, 11.482], [-3.103, -6.201, 11.484], [-6.206, -13.497, 11.492], [-3.104, -13.503, 11.487], [-4.649, -1.234, 12.548], [-1.555, -1.234, 12.548], [-4.649, -8.508, 12.545], [-7.76, -8.508, 12.545], [-6.206, -2.637, 12.997], [-3.103, -2.645, 12.988], [-6.206, -9.916, 12.986], [-3.103, -9.919, 12.996], [-4.66, -4.127, 13.137], [-1.545, -4.128, 13.137], [-4.658, -11.401, 13.138], [-7.753, -11.401, 13.139], [-12.402, -13.397, 15.203], [-9.301, -14.021, 14.887], [-12.407, -17.008, 15.562], [-9.316, -19.465, 15.974], [-12.412, -21.116, 14.958], [-9.311, -23.476, 15.422], [-9.308, -10.397, 15.764], [-6.044, -10.852, 18.491], [-9.141, -12.883, 18.508], [-12.241, -14.901, 18.597], [-9.16, -16.848, 18.41], [-12.273, -19.163, 18.526], [-9.09, -21.367, 18.703], [-12.187, -23.145, 18.621], [-12.262, -12.857, 21.521], [-9.16, -14.941, 21.521], [-12.262, -17.025, 21.521], [-9.16, -19.109, 21.521], [-12.262, -21.194, 21.521], [-9.16, -23.278, 21.521], [-9.16, -10.772, 21.521], [-6.057, -10.772, 24.497], [-9.16, -12.857, 24.497], [-12.262, -14.941, 24.497], [-9.16, -17.025, 24.497], [-12.262, -19.109, 24.497], [-9.16, -21.194, 24.497], [-12.262, -23.278, 24.497]]}, "structure_relaxed_by_DFT": {"cell_angstrom": [[-6.206, 0.0, 0.0], [-3.103, -14.59, 0.0], [0.0, 0.0, 29.997]], "elements": ["Ta", "Ta", "Ta", "Ta", "C", "C", "C", "C", "Ta", "Ta", "Ta", "Ta", "Ta", "Ta", "Ta", "Ta", "C", "C", "C", "C", "Ta", "Ta", "Ta", "Ta", "Ta", "Ta", "Ta", "Ta", "C", "C", "C", "C", "Ta", "Ta", "Ta", "Ta", "Ta", "Ta", "Ta", "Ta", "C", "C", "C", "C", "Ta", "Ta", "Ta", "Ta", "Ta", "Ta", "Ta", "Ta", "C", "C", "C", "C", "Ta", "Ta", "Ta", "Ta", "Na", "Na", "Na", "Na", "Na", "Na", "Na", "Na", "Na", "Na", "Na", "Na", "Na", "Na", "Na", "Na", "Na", "Na", "Na", "Na", "Na", "Na", "Na", "Na", "Na", "Na", "Na", "Na"], "positions_angstrom": [[-4.653, -1.872, 5.5], [-1.55, -1.872, 5.5], [-4.653, -9.167, 5.5], [-7.756, -9.167, 5.5], [-6.204, -3.366, 5.597], [-3.102, -3.366, 5.597], [-6.204, -10.661, 5.597], [-3.102, -10.661, 5.597], [-4.653, -4.801, 6.101], [-1.55, -4.801, 6.101], [-4.653, -12.096, 6.101], [-7.756, -12.096, 6.101], [-6.205, -7.133, 7.158], [-3.102, -7.133, 7.158], [-6.205, -14.427, 7.158], [-3.102, -14.427, 7.158], [-4.653, -1.349, 7.527], [-1.551, -1.349, 7.527], [-4.653, -8.644, 7.527], [-7.756, -8.644, 7.527], [-6.205, -2.846, 7.847], [-3.102, -2.846, 7.847], [-6.205, -10.141, 7.847], [-3.102, -10.141, 7.847], [-4.654, -5.164, 8.99], [-1.551, -5.164, 8.99], [-4.654, -12.458, 8.99], [-7.757, -12.458, 8.99], [-6.206, -6.671, 9.308], [-3.103, -6.671, 9.308], [-6.206, -13.966, 9.308], [-3.103, -13.966, 9.308], [-4.653, -0.875, 9.618], [-1.552, -0.876, 9.618], [-4.654, -8.171, 9.619], [-7.758, -8.171, 9.619], [-6.205, -3.189, 10.745], [-3.103, -3.192, 10.76], [-6.206, -10.489, 10.75], [-3.103, -10.492, 10.753], [-4.656, -4.684, 11.079], [-1.55, -4.684, 11.078], [-4.656, -11.983, 11.086], [-7.756, -11.983, 11.086], [-6.206, -6.185, 11.462], [-3.103, -6.188, 11.453], [-6.206, -13.489, 11.476], [-3.103, -13.492, 11.468], [-4.653, -1.232, 12.513], [-1.553, -1.232, 12.512], [-4.651, -8.512, 12.494], [-7.764, -8.511, 12.494], [-6.205, -2.666, 12.985], [-3.102, -2.669, 12.998], [-6.207, -9.932, 12.992], [-3.104, -9.942, 13.011], [-4.659, -4.15, 13.131], [-1.547, -4.151, 13.13], [-4.661, -11.419, 13.128], [-7.755, -11.419, 13.128], [-12.416, -13.516, 15.137], [-9.314, -14.027, 14.877], [-12.4, -17.031, 15.57], [-9.314, -19.747, 15.897], [-12.419, -21.187, 14.912], [-9.317, -23.513, 15.414], [-9.318, -10.359, 15.764], [-6.041, -10.881, 18.318], [-9.128, -12.909, 18.377], [-12.245, -14.922, 18.527], [-9.171, -16.837, 18.14], [-12.267, -19.208, 18.375], [-9.081, -21.448, 18.691], [-12.193, -23.13, 18.528], [-12.262, -12.861, 21.523], [-9.16, -14.945, 21.523], [-12.262, -17.03, 21.523], [-9.16, -19.114, 21.523], [-12.262, -21.198, 21.523], [-9.16, -23.282, 21.523], [-9.16, -10.777, 21.523], [-6.057, -10.777, 24.5], [-9.16, -12.861, 24.5], [-12.262, -14.945, 24.5], [-9.16, -17.03, 24.5], [-12.262, -19.114, 24.5], [-9.16, -21.198, 24.5], [-12.262, -23.282, 24.5]]}, "work_of_adhesion_is_capped": "The calculated work to part is larger than the metal's own work of cohesion, so the work of adhesion is the latter. The work to part is the interface's, and a margin of under about 0.1 J/m² doesn't settle which would break first.", "notes_on_the_results": {"warnings": ["The first layer's atoms have moved sideways against one another by 0.5 Å in rms, so that layer has turned or rearranged under the rest of the film, and the results are for that structure. In PET-MAD this placing takes 1.17 J/m² to part, against a median of 1.17 for all 16."]}, "run_times": ["search of a film's placings with PET-MAD (88 atoms): 108 s on 16 vCPUs (AMD EPYC).", "r²SCAN+rVV10 relaxation of a slab, 5 runs (28 to 88 atoms): 27 to 320 s each on 16 vCPUs (AMD EPYC, Intel Xeon)."]}